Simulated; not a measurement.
{"formula": "Li15MgCd4", "space_group": "P4/mmm", "property": "relaxed structure and formation energy", "method": {"name": "r²SCAN", "program": "dft", "known_error": "On alloys and other crystals with few anions or none in our tests, it missed measured formation enthalpies by 0.05 eV per atom and volumes by 1.5% on average. Its competing phases and elements may have used any of our builds. Put on one zero, their energies agreed within 0.13 meV per atom in nine of ten, but about one magnetic run in fifty ended in another state."}, "notes": ["A learned potential took the relaxation's first steps, and DFT finished it. No distortion of lower symmetry was looked for, except any that an order of spins or orbitals brings, so the crystal may be unstable against one.", "The hull is built from a list of measured and predicted phases of these elements, in the same method. Most of those were relaxed by a learned potential and then loosely by DFT, which in a few left the potential's cell as it was.", "The states at the Fermi level are averaged over about 0.1 eV.", "A label such as Li1 counts that element's sites, in the structure's order.", "The formation energy is relative to bcc Li, hcp Mg and hcp Cd.", "Our list of phases has no other structure of this formula, so none was compared."], "caution": "Some of these results are doubtful; see the notes after them.", "structure": {"cell": {"a": 4.271, "c": 20.689}, "sites": [["Li", "1a", 0, 0, 0], ["Li", "2e", 0, 0.5, 0.5], ["Li", "2g", 0, 0, 0.2058], ["Li", "2g", 0, 0, 0.4017], ["Li", "4i", 0, 0.5, 0.108], ["Li", "4i", 0, 0.5, 0.3037], ["Mg", "1c", 0.5, 0.5, 0], ["Cd", "2h", 0.5, 0.5, 0.2053], ["Cd", "2h", 0.5, 0.5, 0.4014]], "relaxed_in": "r²SCAN", "before_relaxation": {"source": "a calculated one from the Alexandria database", "space_group": "P4/mmm", "cell": {"a": 4.179, "c": 21.487}, "sites": [["Li", "1a", 0, 0, 0], ["Li", "2e", 0, 0.5, 0.5], ["Li", "2g", 0, 0, 0.2031], ["Li", "2g", 0, 0, 0.4008], ["Li", "4i", 0, 0.5, 0.1048], ["Li", "4i", 0, 0.5, 0.302], ["Mg", "1c", 0.5, 0.5, 0], ["Cd", "2h", 0.5, 0.5, 0.2028], ["Cd", "2h", 0.5, 0.5, 0.401]]}}, "values": {"formation_energy_eV_per_atom": -0.13, "energy_above_hull_meV_per_atom": 15, "cohesive_energy_eV_per_atom": 1.61, "band_gap_eV": 0.0, "states_at_fermi_level_per_eV_per_atom": 0.33, "unenhanced_sommerfeld_coefficient_mJ_per_K2_per_mol_of_atoms": 0.77, "density_g_per_cm3": 2.54, "volume_Å3_per_atom": 18.87, "magnetic_order": "ferromagnetic", "kind_of_order_is_decided_in_this_method": false, "net_moment_μB_per_formula_unit": 1.05, "dimensions_of_bonding": 3, "is_polar": false, "nearest_neighbours_Å": {"Li–Cd": 2.93, "Li–Li": 2.94, "Li–Mg": 3.02}, "neighbours": {"Li1": "4 Mg at 3.02 Å and 8 Li at 3.09 Å [cuboctahedron]", "Li2 and Li6": "8 Li at 2.94 to 3.02 Å and 4 Cd at 2.94 to 2.95 Å [cuboctahedron]", "Li3 and Li4": "8 Li at 2.94 to 2.95 Å and 4 Cd at 3.02 Å [cuboctahedron]", "Li5": "2 Cd at 2.93 Å, 8 Li (2 at 2.94, 4 at 3.02 and 2 at 3.09 Å) and 2 Mg at 3.09 Å [cuboctahedron]", "Mg": "12 Li (4 at 3.02 and 8 at 3.09 Å) [cuboctahedron]", "Cd1 and Cd2": "12 Li at 2.93 to 3.02 Å [cuboctahedron]"}, "lowest_mixture_of_other_formulas": [{"formula": "Li10Cd3", "space_group": "C2/m", "share_of_atoms": 0.65, "formation_energy_eV_per_atom": -0.16, "structure_is_from": "our own calculations"}, {"formula": "Li4Cd", "space_group": "I4/m", "share_of_atoms": 0.25, "formation_energy_eV_per_atom": -0.142, "structure_is_by_analogy": true}, {"formula": "LiMg", "space_group": "Pm-3m", "share_of_atoms": 0.1, "formation_energy_eV_per_atom": -0.053, "structure_is_from": "the Materials Project"}], "energy_above_that_mixture_meV_per_atom": 15}, "notes_on_the_results": {"notes": ["The relaxed crystal is itself among the listed phases, one from Alexandria.", "The magnetic order is undecided, since the lowest states are too close to rank with confidence. DFT often gives a metal weak moments that the real one lacks, so this one's may not be real."]}, "run_times": {"relaxation_and_ground_state": ["The learned potential PET-MAD, first guess at the structure, which DFT may not use (20 atoms): 12 s on 4 vCPUs (AMD EPYC).", "r²SCAN single point, 2 runs (20 atoms): 6 s (98 k-points, light settings) and 12 s (32 k-points, spin-polarised) on 4 vCPUs (AMD EPYC).", "r²SCAN single point, 14 runs (20 atoms): from 8 s to 63 s (both of those: 98 k-points, spin-polarised, light settings) on 16 vCPUs, summing to 4.6 min.", "r²SCAN relaxation, 3 runs (20 atoms): from 13 s (98 k-points, 6 steps) to 39 s (98 k-points, spin-polarised, 8 steps) on 16 vCPUs (Intel Xeon), summing to 79 s.", "r²SCAN single point with band energies (20 atoms, 576 k-points, bands at 77 k-points, spin-polarised): 56 s on 16 vCPUs (Intel Xeon).", "Together these used 1.9 vCPU-hours."]}}